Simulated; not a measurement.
{"formula": "UIn3", "space_group": "Pm-3m", "property": "Bader charges", "method": {"name": "r²SCAN, with Bader's analysis of the density", "program": "our DFT code", "known_error": "In our tests on over 100 crystals, our DFT code's and VASP's mean charges of an element differed by 0.01 e in the median, and by about 0.3 e at most, in perchlorates, where our DFT code's match a calculation with all the electrons."}, "notes": ["A Bader charge is not an oxidation state: in a salt it's usually smaller, and in an alloy it also counts how the atoms share the space.", "Our own script averages the atoms' charges, and gives any maximum of the density on a bond between two like atoms of a non-metal or metalloid to those atoms.", "Electrons between the atoms, as in an electride, count as an atom's unless the density has a maximum there.", "The values leave out spin–orbit coupling.", "The remaining notes are on the crystal's structure and ground state.", "A partly filled 5f shell has several states in r²SCAN, and a calculation can end in one that is up to 0.1 eV per atom above the lowest, with another gap and another ranking of the magnetic orders. In our tests, r²SCAN's volumes for metals with moments on uranium ran from 4% too small to 7% too large.", "DFT can miss strong correlation in the 5f bands of uranium, so the real states at the Fermi level may be quite different.", "r²SCAN can give a metal moments that are too large, or that the real one lacks, and can choose the wrong order."], "caution": "The crystal's structure or ground state is in some doubt; see the notes after the results.", "values": {"mean_charges_e": {"U": 1.14, "In": -0.38}, "mean_basin_volumes_Å3": {"U": 24.0, "In": 25.1}}, "structure": {"cell": {"a": 4.63}, "sites": [["U", "1a", 0, 0, 0], ["In", "3c", 0, 0.5, 0.5]], "relaxed_in": "r²SCAN", "starting_structure": "a measured one from the Crystallography Open Database"}, "ground_state": {"method": "r²SCAN", "program": "our DFT code", "energy_above_hull_meV_per_atom": 0, "magnetic_order": "antiferromagnetic"}, "notes_on_the_results": {"notes": ["The remaining notes are on the crystal's structure and ground state.", "The ground state's moments on uranium are the spins alone, without the orbital moments that spin–orbit coupling brings. The real moments on uranium, and their order, may be quite different, and in many such metals they vanish."]}, "run_times": {"this_property": ["Our DFT code, r²SCAN single point with Bader charges (8 atoms, 432 k-points, spin-polarised): 18 s on 4 vCPUs (AMD EPYC)."]}}